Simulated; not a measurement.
{"formula": "ErMnO3", "space_group": "Pnma", "property": "dielectric response", "method": {"name": "r²SCAN+U (U = 1.7 eV on Mn) finite displacements for the vibrations and the Born charges, by forces and Berry phases, and HSE06 perturbation theory for the electronic permittivity, at 0 K, in its magnetic order", "program": "our DFT code", "known_error": "In our tests of this method on magnetic insulators in which HSE06 gave a value, most of them with a U, the electronic permittivity was typically 5% from the measured one (12 crystals, whose mean errors reached 10%), and the static one typically 7% (15, many measured at room temperature, whose mean errors reached 21%), but no tested crystal had 4f in the core."}, "notes": ["Perturbation theory here doesn't take r²SCAN with spin, so the electronic permittivity is HSE06's, on the same structure.", "The indices and the reflectance, at normal incidence, hold well below the gap and above the vibrations, and the polarisability is by Clausius and Mossotti's relation. A single permittivity is a mean over directions, and the single index and the reflectance follow from the mean electronic permittivity. The principal indices are listed lowest first, and the birefringence is their spread.", "Tensors have x along a and y in the plane of a and b, and a Born tensor is that of the atom at its site's listed position, with a row for each direction of the field. An element's sites are numbered in the structure's order.", "The listed frequencies are harmonic, at Γ and transverse, with each degenerate set given once. Stability away from Γ wasn't calculated.", "The remaining notes are on the crystal's structure and ground state.", "A real form can lie above another if it is made at high pressure or temperature. DFT can also misrank two forms, as r²SCAN puts rutile above anatase, and hcp Co above bcc.", "Er is calculated as trivalent, with its 4f electrons held in the core, so their moment and levels are left out. Its PAW file is pslibrary's, regenerated with an added f projector that was set by agreement with VASP.", "In our tests on oxides, the gap in r²SCAN with a U missed measured ones by 0.5 eV on average, and was about as often too wide as too narrow.", "r²SCAN+U can choose the wrong magnetic order, or give one to a crystal that really has none."], "caution": "Some of these results are doubtful; see the notes after them.", "structure": {"cell": {"a": 5.8, "b": 7.338, "c": 5.226}, "sites": [["Er", "4c", 0.0853, 0.25, 0.4809], ["Mn", "4a", 0, 0, 0], ["O", "4c", 0.4568, 0.25, 0.6209], ["O", "8d", 0.1719, 0.5568, 0.699]], "relaxed_in": "r²SCAN+U (U = 1.7 eV on Mn)", "starting_structure": "a calculated one from the Materials Project"}, "values": {"static_permittivity": 17.1, "electronic_permittivity": 4.9, "ionic_permittivity": 12.2, "refractive_index": 2.21, "principal_refractive_indices": [2.183, 2.192, 2.267], "birefringence": 0.084, "reflectance_below_the_gap": 0.143, "electronic_polarisability_Å3_per_formula_unit": 7.5, "static_permittivity_tensor": [[14.5, 0, 0], [0, 17.1, 0], [0, 0, 19.5]], "electronic_permittivity_tensor": [[4.76, 0, 0], [0, 4.81, 0], [0, 0, 5.14]], "born_charges_e": [{"site": "Er", "mean": 3.79, "tensor": [[3.68, 0, -0.19], [0, 3.62, 0], [0.71, 0, 4.07]]}, {"site": "Mn", "mean": 3.3, "tensor": [[2.91, -0.42, -0.28], [-0.31, 3.4, -0.33], [0, 0.3, 3.58]]}, {"site": "O1", "mean": -2.32, "tensor": [[-1.87, 0, -0.11], [0, -3.05, 0], [-0.14, 0, -2.03]]}, {"site": "O2", "mean": -2.38, "tensor": [[-2.36, 0, 0.61], [0.12, -1.98, 0.07], [0.18, 0.22, -2.81]]}], "infrared_active_frequencies_cm-1": [97, 120, 154, 179, 181, 205, 233, 257, 286, 288, 312, 335, 337, 337, 369, 375, 412, 483, 515, 528, 541, 544, 578, 582, 583], "permittivity_that_each_adds": [0.02, 0.11, 2.13, 1.88, 0.05, 0.19, 1.24, 1.61, 0.01, 0.0, 0.09, 0.13, 0.2, 0.07, 1.07, 1.37, 0.35, 0.6, 0.01, 0.17, 0.01, 0.0, 0.33, 0.42, 0.1], "other_optical_frequencies_cm-1": [80, 111, 112, 123, 138, 144, 160, 166, 203, 269, 273, 292, 314, 323, 332, 334, 344, 345, 361, 402, 402, 461, 471, 478, 495, 520, 542, 543, 577, 592, 597, 626], "highest_polar_longitudinal_frequency_cm-1": 709}, "measured": ["Measured on ErMnO3 (P63cm): highest zone-centre phonon 683 cm⁻¹ (polycrystal, 300 K, Raman).", "Measured on ErMnO3 (hexagonal): static permittivity 15 (single crystal, along c, approximate intrinsic bulk value, 1 Hz to 1 MHz, interface contribution excluded, dielectric spectroscopy).", "Measured on ErMnO3 (P63cm): static permittivity 15 (along c, 300 K, dielectric spectroscopy)."], "ground_state": {"method": "r²SCAN+U", "program": "our DFT code", "energy_above_hull_meV_per_atom": 21, "magnetic_order_without_4f_moments": "ferromagnetic"}, "notes_on_the_results": {"notes": ["Of the 12.2 that the ions add to the mean permittivity, 2.13 comes from the vibration at 154 cm⁻¹ (kinetic energy 39% O, 33% Er and 28% Mn), 1.88 from that at 179 cm⁻¹ (34% Er, 33% O and 33% Mn) and 1.61 from that at 257 cm⁻¹ (50% O and 47% Mn). The lowest vibration that adds 0.1 or more is at 120 cm⁻¹ (79% Er and 17% Mn), and adds 0.11. The polar vibrations' mean frequency, weighted by what each adds and taken over inverse squares, is 225 cm⁻¹.", "The lowest optical vibration's kinetic energy is 84% Er and 11% Mn, and the highest one's 98% O.", "Where the gap without exact exchange is narrow or closed, as it is here, HSE06's electronic permittivity can be far off.", "The structure's symmetry forbids piezoelectricity.", "For comparison, the crystal was relaxed again and calculated wholly in PBEsol, with a U of 3.9 eV on Mn. Its volume there is 0.6% smaller. Its gap on the k-mesh is then 0.52 eV. That gives a mean electronic permittivity of 6.39 and a static one of 18.7, with the lowest vibration at 78 cm⁻¹. That relaxation, and any run in PBEsol with phonons or Berry phases, count in this record's times, but not in its values.", "The remaining notes are on the crystal's structure and ground state.", "The crystal lies 21 meV per atom above another structure of this formula, a measured one (COD 2200261) in space group P6_3cm.", "The gap depends on the magnetic order: on the k-points of the final runs in r²SCAN+U, an order with opposed spins at +3.9 meV per Mn has a gap about 0.8 eV wider than the given order's."]}, "run_times": {"this_property": ["Our DFT code, r²SCAN+U finite-difference Γ-point phonons with their ground state (20 atoms, 180 k-points, spin-polarised): 14 min on 16 vCPUs (AMD EPYC).", "Our DFT code, r²SCAN+U single point with Berry-phase polarisation, 18 runs (20 atoms, 245 k-points, spin-polarised): 17 to 70 s each on 16 vCPUs, summing to 15 min.", "Our DFT code, HSE06 single point (20 atoms, 36 k-points, spin-polarised): 3.7 min on 16 vCPUs (AMD EPYC).", "Our DFT code, HSE06 DFPT permittivity and Born charges with their ground state (20 atoms, 36 k-points, 144-point k-mesh for the field's response in a reduced basis, 12-point k-mesh for the exact exchange in that response, spin-polarised): 85 min on 32 vCPUs (AMD EPYC).", "Our DFT code, PBEsol+U single point, 5 runs (20 atoms, spin-polarised): from 11 s (24 k-points, light settings) to 64 s (180 k-points) on 4 vCPUs (AMD EPYC), summing to 2.3 min.", "Our DFT code, PBEsol+U single point (20 atoms, 192 k-points, spin-polarised): 22 s on 16 vCPUs (AMD EPYC).", "Our DFT code, PBEsol+U search for the lowest filling of the orbitals, 2 runs (20 atoms, 18 k-points, spin-polarised, light settings): 10 to 12 s each on 4 vCPUs (AMD EPYC).", "Our DFT code, PBEsol+U relaxation (20 atoms, 90 k-points, spin-polarised, 5 steps): 47 s on 16 vCPUs (AMD EPYC).", "Our DFT code, PBEsol+U single point with band energies, 3 runs (20 atoms, 180 k-points, spin-polarised): from 20 s (bands at 11 k-points) to 30 s (bands at 24 k-points) on 16 vCPUs, summing to 77 s.", "Our DFT code, PBEsol+U DFPT Γ-point phonons, permittivity and Born charges with their ground state (20 atoms, 180 k-points, 720-point k-mesh for the field's response in a reduced basis, spin-polarised): 38 min on 16 vCPUs (AMD EPYC).", "Together these used 65 vCPU-hours."]}}